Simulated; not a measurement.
{"formula": "PtCuIn", "space_group": "P4/nmm", "property": "Bader charges", "method": {"name": "r²SCAN, with Bader's analysis of the density", "program": "our DFT code", "known_error": "In our tests on over 100 crystals, our DFT code's and VASP's mean charges of an element differed by 0.01 e in the median, and by about 0.3 e at most, in perchlorates, where our DFT code's match a calculation with all the electrons."}, "notes": ["A Bader charge is not an oxidation state: in a salt it's usually smaller, and in an alloy it also counts how the atoms share the space.", "Our own script averages the atoms' charges, and gives any maximum of the density on a bond between two like atoms of a non-metal or metalloid to those atoms.", "Electrons between the atoms, as in an electride, count as an atom's unless the density has a maximum there.", "The values leave out spin–orbit coupling."], "structure": {"origin_choice": 2, "cell": {"a": 3.861, "c": 6.735}, "sites": [["Pt", "2c", 0.25, 0.25, 0.2586], ["Cu", "2a", 0.75, 0.25, 0], ["In", "2c", 0.25, 0.25, 0.6673]], "relaxed_in": "r²SCAN", "starting_structure": "a calculated one from the Alexandria database"}, "values": {"mean_charges_e": {"Pt": -1.04, "Cu": 0.2, "In": 0.85}, "mean_basin_volumes_Å3": {"Pt": 21.8, "Cu": 11.9, "In": 16.5}}, "ground_state": {"method": "r²SCAN", "program": "our DFT code", "energy_above_hull_meV_per_atom": 89, "magnetic_order": "none"}, "run_times": {"this_property": ["Our DFT code, r²SCAN single point with Bader charges (6 atoms, 810 k-points): 18 s on 4 vCPUs (AMD EPYC)."]}}